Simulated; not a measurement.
{"formula": "YRuIrGa2", "space_group": "I-4m2", "property": "plasma frequency and Fermi velocity", "method": {"name": "r²SCAN", "program": "The DFT code and BoltzTraP2 26.3.1", "known_error": "In our tests on 28 metals, its plasma frequencies missed the measured ones by 13% in the median and were mostly too high, most of all in the magnets Fe and FeSn, at 1.7 and 2.6 times the measured."}, "notes": ["BoltzTraP2 interpolated the bands from 1352 irreducible k-points. The sums over the Fermi surface are at 300 K, without spin–orbit coupling. The plasma frequency is Drude's, unscreened. All electrons are taken to have one mean free path λ, which isn't calculated. Correlations that make electrons heavier are left out."], "values": {"plasma_frequency_eV": 2.35, "rms_fermi_velocity_1e5_m_per_s": 3.97, "resistivity_times_mean_free_path_1e-16_ohm_m2": 37.2, "lowest_plasma_frequency_eV": 1.86, "highest_plasma_frequency_eV": 2.56, "resistivity_times_mean_free_path_along_best_axis_1e-16_ohm_m2": 31.0, "resistivity_times_mean_free_path_along_worst_axis_1e-16_ohm_m2": 62.7}, "structure": {"cell": {"a": 4.332, "c": 9.5}, "sites": [["Y", "2a", 0, 0, 0], ["Ru", "2c", 0, 0.5, 0.25], ["Ir", "2d", 0, 0.5, 0.75], ["Ga", "4e", 0, 0, 0.3683]], "relaxed_in": "r²SCAN", "starting_structure": "a calculated one from the Alexandria database"}, "ground_state": {"method": "r²SCAN", "program": "dft", "energy_above_hull_meV_per_atom": 59, "magnetic_order": "none"}, "notes_on_the_results": {"notes": ["The plasma frequency is 2.56 eV in the ab plane and 1.86 along c, with a root mean square of 2.35. On their own k-mesh, these sums have 0.24 states per eV and atom at the Fermi level.", "The resistivity times λ is 31.0 × 10⁻¹⁶ Ω m² in the ab plane and 62.7 along c, with a harmonic mean of 37.2."]}, "run_times": {"this_property": ["r²SCAN single point with band energies, 5 runs (5 atoms, 600 k-points): from 40 s (bands at 89 k-points) to 72 s (bands at 320 k-points) on 4 vCPUs (Intel Xeon), summing to 4.6 min.", "r²SCAN single point with band energies, 2 runs (5 atoms, 600 k-points): 14 s (bands at 528 k-points) and 25 s (bands at 1,352 k-points) on 16 vCPUs (Intel Xeon).", "BoltzTraP2, band interpolation and Boltzmann transport, 4 runs (5 atoms, 5 bands): from 5 s (89 irreducible k-points) to 13 s (1,352 irreducible k-points) on 4 vCPUs (AMD EPYC), summing to 29 s.", "Together these used 31 vCPU-minutes."]}}